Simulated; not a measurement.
{"formula": "Ba4Ag3Au", "space_group": "Pmm2", "property": "relaxed structure and formation energy", "method": {"name": "r²SCAN", "program": "dft", "known_error": "On alloys and other crystals with few anions or none in our tests, it missed measured formation enthalpies by 0.05 eV per atom and volumes by 1.5% on average. Its competing phases and elements may have used any of our builds. Put on one zero, their energies agreed within 0.13 meV per atom in nine of ten, but about one magnetic run in fifty ended in another state."}, "notes": ["A learned potential took the relaxation's first steps, and DFT finished it. No distortion of lower symmetry was looked for, except any that an order of spins or orbitals brings, so the crystal may be unstable against one.", "The values with spin–orbit coupling rest on a further run, with no atom moved. All the others leave it out.", "The hull is built from a list of measured and predicted phases of these elements, in the same method. Most of those were relaxed by a learned potential and then loosely by DFT, which in a few left the potential's cell as it was.", "In our tests the cohesive energies of 22 transition metals missed by 0.4 eV per atom on average, and a compound carries its elements' errors in proportion.", "The states at the Fermi level are averaged over about 0.1 eV.", "A label such as Ba1 counts that element's sites, in the structure's order.", "The formation energy is relative to bcc Ba, fcc Ag and fcc Au."], "structure": {"cell": {"a": 4.628, "b": 4.952, "c": 12.44}, "sites": [["Ba", "1a", 0, 0, 0], ["Ba", "1b", 0, 0.5, 0.2672], ["Ba", "1c", 0.5, 0, 0.4978], ["Ba", "1d", 0.5, 0.5, 0.7789], ["Ag", "1a", 0, 0, 0.7035], ["Ag", "1b", 0, 0.5, 0.571], ["Ag", "1c", 0.5, 0, 0.2041], ["Au", "1d", 0.5, 0.5, 0.0622]], "relaxed_in": "r²SCAN", "before_relaxation": {"source": "a calculated one from the Alexandria database", "space_group": "Pmm2", "cell": {"a": 4.67, "b": 4.972, "c": 12.602}, "sites": [["Ba", "1a", 0, 0, 0], ["Ba", "1b", 0, 0.5, 0.2691], ["Ba", "1c", 0.5, 0, 0.4975], ["Ba", "1d", 0.5, 0.5, 0.779], ["Ag", "1a", 0, 0, 0.705], ["Ag", "1b", 0, 0.5, 0.5691], ["Ag", "1c", 0.5, 0, 0.2064], ["Au", "1d", 0.5, 0.5, 0.0623]]}}, "values": {"formation_energy_eV_per_atom": -0.393, "energy_above_hull_meV_per_atom": 5, "cohesive_energy_eV_per_atom": 2.92, "band_gap_eV": 0.0, "states_at_fermi_level_per_eV_per_atom": 0.76, "unenhanced_sommerfeld_coefficient_mJ_per_K2_per_mol_of_atoms": 1.79, "density_g_per_cm3": 6.23, "volume_Å3_per_atom": 35.63, "magnetic_order": "none", "formation_energy_with_spin_orbit_eV_per_atom": -0.391, "band_gap_with_spin_orbit_eV": 0.0, "states_at_fermi_level_with_spin_orbit_per_eV_per_atom": 0.76, "dimensions_of_bonding": 3, "is_polar": true, "nearest_neighbours_Å": {"Ag–Ag": 2.97, "Ag–Au": 3.04, "Ba–Ag": 3.44, "Ba–Au": 3.44}, "neighbours": {"Ba1": "3 Ag (2 at 3.44 and 1 at 3.69 Å), 4 Au at 3.48 Å and 6 Ba (2 at 4.14 and 4 at 4.36 Å)", "Ba2": "2 Au at 3.44 Å, 5 Ag (4 at 3.48 and 1 at 3.78 Å) and 6 Ba (2 at 4.14 and 4 at 4.44 Å)", "Ba3": "7 Ag (2 at 3.45, 4 at 3.51 and 1 at 3.65 Å) and 6 Ba (2 at 4.29 and 4 at 4.44 Å)", "Ba4": "6 Ag (2 at 3.47 and 4 at 3.52 Å), 1 Au at 3.52 Å and 6 Ba (2 at 4.29 and 4 at 4.36 Å)", "Ag1 and Ag2": "2 Ag at 2.97 Å (113° apart) and 7 Ba at 3.45 to 3.78 Å", "Ag3": "2 Au at 3.04 Å (109° apart) and 7 Ba (2 at 3.44, 4 at 3.48 and 1 at 3.65 Å)", "Au": "2 Ag at 3.04 Å (109° apart) and 7 Ba (2 at 3.44, 4 at 3.48 and 1 at 3.52 Å)"}, "lowest_mixture_of_other_formulas": [{"formula": "BaAg", "space_group": "Pnma", "share_of_atoms": 0.5, "formation_energy_eV_per_atom": -0.267, "structure_is_from": "the Materials Project"}, {"formula": "Ba2AgAu", "space_group": "Pmc2_1", "share_of_atoms": 0.5, "formation_energy_eV_per_atom": -0.529, "structure_is_from": "OQMD"}], "energy_above_that_mixture_meV_per_atom": 5}, "notes_on_the_results": {"notes": ["Another structure of this formula, one from OQMD in space group Pm, lies 5 meV per atom below the crystal. That structure has a formation energy of −0.398 eV per atom and 35.3 Å³ per atom, and is listed with 8 atoms in its primitive cell. On its own mesh of k-points, that structure's gap is zero in r²SCAN.", "No lower state came from starting with parallel or opposed spins."]}, "run_times": {"relaxation_and_ground_state": ["The learned potential PET-MAD, first guess at the structure, which DFT may not use (8 atoms): 15 s on 4 vCPUs (AMD EPYC).", "r²SCAN single point, 11 runs (8 atoms): from 10 s (120 k-points, light settings) to 38 s (120 k-points, spin-polarised, light settings) on 4 vCPUs (AMD EPYC), summing to 5.5 min.", "r²SCAN relaxation, 3 runs (8 atoms): from 7 s (128 k-points, 3 steps) to 33 s (336 k-points, 5 steps) on 16 vCPUs (AMD EPYC), summing to 54 s.", "r²SCAN single point with band energies (8 atoms, 168 k-points, bands at 158 k-points): 22 s on 16 vCPUs (AMD EPYC).", "r²SCAN single point with density of states (8 atoms, 72 k-points, 576-point k-mesh for the density of states): 18 s on 16 vCPUs (AMD EPYC).", "r²SCAN+SOC single point with density of states (8 atoms, 72 k-points, 576-point k-mesh for the density of states): 44 s on 16 vCPUs (AMD EPYC).", "Together these used 60 vCPU-minutes."]}}